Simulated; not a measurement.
{"series": "The ions of TaOFₙ, in the gas", "what_changes": "the number of F ligands, n", "about": "These values are gathered from the members' own records, and the series may have further members that aren't given here. A pair of members is compared in the methods that have both. The methods disagree on it if two put it in opposite orders, each by more than any stated margin, and it's otherwise too close to tell if one is within that margin. Signs are counted likewise. A percentage is null where the mean size is within the margin. Agreement between methods doesn't show that they're right.", "quantities": [{"quantity": "the vertical ionisation energy, in eV", "methods_and_checks": ["Single points in PySCF, in a triple-zeta basis with diffuse functions (quadruple zeta for CCSD(T)), on ωB97X-D3(BJ) structures, with a shared spin–orbit shift and, unless the value is vertical, zero-point energy. A member may never have been made. The check that follows covers only the members that are marked as within it. On 24 measured vertical ionisation energies of transition metals' compounds (d⁰ and d¹⁰ halides and oxides, metallocenes and two carbonyls), ωB97M-V is off by a mean of 0.22 eV (2.3%), which passes the limit of 5% that was set beforehand, as do its trends."], "members": [{"member": "TaO", "ωB97M-V": 8.11, "PBE0-D3(BJ)": 7.82, "r²SCAN-D4": 7.79, "B2GP-PLYP-D3(BJ)": 7.88, "CCSD(T)": 7.99}, {"member": "TaOF", "note": "In ωB97M-V, TaOF is a mixture of spins (⟨S²⟩ is 0.41, against 0.00 for a pure singlet), and no energy is corrected for that.", "ωB97M-V": 8.34, "PBE0-D3(BJ)": 8.26, "r²SCAN-D4": 8.21, "B2GP-PLYP-D3(BJ)": 8.13, "CCSD(T)": 8.24}, {"member": "TaOF2", "ωB97M-V": 9.52, "PBE0-D3(BJ)": 9.59, "r²SCAN-D4": 9.59, "B2GP-PLYP-D3(BJ)": 9.44, "CCSD(T)": 9.45}, {"member": "TaOF3", "ωB97M-V": 12.7, "PBE0-D3(BJ)": 12.6, "r²SCAN-D4": 12.48, "B2GP-PLYP-D3(BJ)": 12.99, "CCSD(T)": 12.99}], "agreement": {"margin": 0.05, "all methods": {"on_each_member's_sign": {"agree": 4, "disagree": 0}, "on_each_pair's_order": {"agree": 6, "disagree": 0}}, "PBE0-D3(BJ) against ωB97M-V": {"on_each_member's_sign": {"agree": 4, "disagree": 0}, "on_each_pair's_order": {"agree": 6, "disagree": 0}, "mean_difference": -0.1, "mean_absolute_difference_as_percent_of_the_mean_size": 1.4, "mean_absolute_difference_in_changes_between_members_as_percent_of_their_mean_size": 7.4}, "r²SCAN-D4 against ωB97M-V": {"on_each_member's_sign": {"agree": 4, "disagree": 0}, "on_each_pair's_order": {"agree": 6, "disagree": 0}, "mean_difference": -0.15, "mean_absolute_difference_as_percent_of_the_mean_size": 1.9, "mean_absolute_difference_in_changes_between_members_as_percent_of_their_mean_size": 8.4}, "B2GP-PLYP-D3(BJ) against ωB97M-V": {"on_each_member's_sign": {"agree": 4, "disagree": 0}, "on_each_pair's_order": {"agree": 6, "disagree": 0}, "mean_difference": -0.0575, "mean_absolute_difference_as_percent_of_the_mean_size": 2.1, "mean_absolute_difference_in_changes_between_members_as_percent_of_their_mean_size": 11.3}, "CCSD(T) against ωB97M-V": {"on_each_member's_sign": {"agree": 4, "disagree": 0}, "on_each_pair's_order": {"agree": 6, "disagree": 0}, "mean_difference": 0.0, "mean_absolute_difference_as_percent_of_the_mean_size": 1.5, "mean_absolute_difference_in_changes_between_members_as_percent_of_their_mean_size": 8.4}}}, {"quantity": "the adiabatic ionisation energy, in eV", "methods_and_checks": ["Single points in PySCF, in a triple-zeta basis with diffuse functions (quadruple zeta for CCSD(T)), on ωB97X-D3(BJ) structures, with a shared spin–orbit shift and, unless the value is vertical, zero-point energy. A member may never have been made. Each ion has the lowest form that any start reached. Other isomers weren't searched for, and may lie lower. The check that follows covers only the members that are marked as within it. On 23 measured adiabatic ionisation energies of transition metals' compounds (small oxides, carbonyls, Cp compounds and three monofluorides), ωB97M-V is off by a mean of 0.22 eV (2.9%), which passes the limit of 5% that was set beforehand, as do its trends."], "members": [{"member": "TaO", "ωB97M-V": 8.08, "PBE0-D3(BJ)": 7.8, "r²SCAN-D4": 7.77, "B2GP-PLYP-D3(BJ)": 7.89, "CCSD(T)": 8.0}, {"member": "TaOF", "note": "In ωB97M-V, TaOF is a mixture of spins (⟨S²⟩ is 0.41, against 0.00 for a pure singlet), and no energy is corrected for that.", "ωB97M-V": 8.23, "PBE0-D3(BJ)": 8.12, "r²SCAN-D4": 8.09, "B2GP-PLYP-D3(BJ)": 8.04, "CCSD(T)": 8.17}, {"member": "TaOF2", "ωB97M-V": 9.01, "PBE0-D3(BJ)": 9.0, "r²SCAN-D4": 8.96, "B2GP-PLYP-D3(BJ)": 8.93, "CCSD(T)": 8.97}, {"member": "TaOF3", "ωB97M-V": 11.81, "PBE0-D3(BJ)": 11.72, "r²SCAN-D4": 11.68, "B2GP-PLYP-D3(BJ)": 12.06, "CCSD(T)": 12.06}], "agreement": {"margin": 0.05, "all methods": {"on_each_member's_sign": {"agree": 4, "disagree": 0}, "on_each_pair's_order": {"agree": 6, "disagree": 0}}, "PBE0-D3(BJ) against ωB97M-V": {"on_each_member's_sign": {"agree": 4, "disagree": 0}, "on_each_pair's_order": {"agree": 6, "disagree": 0}, "mean_difference": -0.123, "mean_absolute_difference_as_percent_of_the_mean_size": 1.3, "mean_absolute_difference_in_changes_between_members_as_percent_of_their_mean_size": 6.9}, "r²SCAN-D4 against ωB97M-V": {"on_each_member's_sign": {"agree": 4, "disagree": 0}, "on_each_pair's_order": {"agree": 6, "disagree": 0}, "mean_difference": -0.158, "mean_absolute_difference_as_percent_of_the_mean_size": 1.7, "mean_absolute_difference_in_changes_between_members_as_percent_of_their_mean_size": 6.6}, "B2GP-PLYP-D3(BJ) against ωB97M-V": {"on_each_member's_sign": {"agree": 4, "disagree": 0}, "on_each_pair's_order": {"agree": 6, "disagree": 0}, "mean_difference": -0.0525, "mean_absolute_difference_as_percent_of_the_mean_size": 1.9, "mean_absolute_difference_in_changes_between_members_as_percent_of_their_mean_size": 11.9}, "CCSD(T) against ωB97M-V": {"on_each_member's_sign": {"agree": 4, "disagree": 0}, "on_each_pair's_order": {"agree": 6, "disagree": 0}, "mean_difference": 0.0175, "mean_absolute_difference_as_percent_of_the_mean_size": 1.2, "mean_absolute_difference_in_changes_between_members_as_percent_of_their_mean_size": 8.4}}}, {"quantity": "the adiabatic electron affinity, in eV"}, {"quantity": "the peak of the total cross section for ionisation by electrons, in Å²", "methods_and_checks": ["The binary-encounter-Bethe (BEB) model, on PySCF's Hartree–Fock orbitals with its threshold moved to DFT's ionisation energy, or on G₀W₀'s levels from ωB97X-D3(BJ). Both have core potentials beyond Ne. On 1 measured peak cross section of a transition metal's compound, BEB on Hartree–Fock's levels is off by 0.30 Å² (2.0%), but that is too few to judge."], "members": [{"member": "TaO", "BEB on Hartree–Fock's levels": 6.6, "BEB on G₀W₀'s levels": 7.53}, {"member": "TaOF", "note": "In ωB97M-V, TaOF is a mixture of spins (⟨S²⟩ is 0.41, against 0.00 for a pure singlet), and no energy is corrected for that.", "BEB on Hartree–Fock's levels": 6.85, "BEB on G₀W₀'s levels": 7.74}, {"member": "TaOF2", "BEB on Hartree–Fock's levels": 6.91, "BEB on G₀W₀'s levels": 8.18}, {"member": "TaOF3", "BEB on Hartree–Fock's levels": 7.45, "BEB on G₀W₀'s levels": 8.75}], "agreement": {"BEB on G₀W₀'s levels against BEB on Hartree–Fock's levels": {"on_each_member's_sign": {"agree": 4, "disagree": 0}, "on_each_pair's_order": {"agree": 6, "disagree": 0}, "mean_difference": 1.1, "mean_absolute_difference_as_percent_of_the_mean_size": 15.8, "mean_absolute_difference_in_changes_between_members_as_percent_of_their_mean_size": 60.2}}}, {"quantity": "the mean static electronic polarisability, in Å³", "methods_and_checks": ["ωB97M-V without its VV10 term, in PySCF, with all electrons in x2c-TZVPPall and diffuse functions. The polarisability is the electronic part alone, from the dipole in small static fields. The check that follows covers only the members that are marked as within it. On 16 measured polarisabilities (of hydrides, halides, three metallocenes and OsO4), ωB97M-V is off by a mean of 0.31 Å³ (3.6%), which passes the limit of 6% that was set beforehand, as do its trends."], "members": [{"member": "TaO", "ωB97M-V": 10.7}, {"member": "TaOF", "note": "In ωB97M-V, TaOF is a mixture of spins (⟨S²⟩ is 0.41, against 0.00 for a pure singlet), and no energy is corrected for that.", "ωB97M-V": 9.05}, {"member": "TaOF2", "ωB97M-V": 6.39}, {"member": "TaOF3", "ωB97M-V": 5.67}]}]}